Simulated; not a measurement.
{"material": "amorphous SiO₂/largely crystalline HfO₂ with an oxide layer of 75% Ga and 25% Te", "family": "dipole layers between amorphous silica and largely crystalline hafnia", "design": {"dopant": "Te", "codopant": "Ga", "share": 75}, "added_cations_1e14_per_cm2": {"Ga": 5.44, "Te": 1.81}, "method": "Learned potentials made this structure. NEP89 quenched the two films, and PET-MAD relaxed them, and then, with every mass set to 25 u, melted the middle of the stack at 5000 K, held it at 3200 K for 4.5 ps, cooled it to 1400 K in 9 ps and then to 100 K, and relaxed it. r²SCAN at 500 eV (PAW, Γ point, dipole correction) then relaxed it for up to 12 steps, towards 0.12 eV/Å. Atoms tagged 0 stayed where the potentials put them, and those tagged 2 moved as one body. The undoped stacks' and crystalline oxides' values were calculated beforehand in the DFT code, with the same PAW files. A threshold shift is the vacuum step of a blank, which is the same stack with a layer of HfO₂, less this stack's.", "check_against_measurements": "This method missed its check: for six elements, differences between mean shifts were 0.32 V off, where 0.25 was allowed and predicting no change gives 0.44. That supports a large change's direction, and not its size. The other quantities are unchecked. No measured shift was compared for Ga. No measured shift was compared for Te.", "limits": "There is no silicon channel, gate metal or fixed charge, and the layer was put at the interface by hand. The potentials have no explicit long-range electrostatics. PET-MAD's energies favour large dipoles more than r²SCAN's do, so it probably exaggerates differences between layers. The slab's free faces can set its gap. The melt's height is fixed by an assumed volume for each oxide, which the added thickness mostly repeats.", "note": "This is one small glass. Its step scatters from glass to glass by 0.6 to 1.2 V, depending on the layer, so only the mean of many is a prediction. A state's shares are as the DFT code divides it among the atoms, and another division would give other shares.", "zero_of_the_shifts": "The blank only adds HfO₂ to HfO₂, which should shift nothing, yet its vacuum step lies 0.26 ± 0.05 V from that of the stack with no layer, for an unknown cause. So the zero of these shifts is unsure by about that much, and those from the blank were mostly more negative than the measured ones. This layer's mean shift is negative from the blank and positive from the stack with no layer, so the calculation doesn't show which way it moves a threshold.", "threshold_shift_of_all_cells_V": {"mean": -0.071, "standard_error": 0.067, "cells": 128, "mean_from_the_stack_with_no_layer": 0.193}, "r2SCAN": {"vacuum_step_hafnia_less_silica_eV": -2.385, "slab_gap_eV": 3.728, "highest_filled_state_shares": {"Si": 0.01, "O": 0.94, "Hf": 0.0, "Ga": 0.04, "Te": 0.0}, "lowest_empty_state_shares": {"Si": 0.0, "O": 0.39, "Hf": 0.61, "Ga": 0.0, "Te": 0.0}, "threshold_shift_V": 0.303, "largest_force_left_eV_per_angstrom": 0.095, "dopants": {"Ga": {"effective_coordination_number": 4.07, "oxygen_bond_angstrom": 1.871, "share_of_its_oxygens_on_Si": 0.27, "share_of_its_oxygens_on_Hf": 0.59}, "Te": {"effective_coordination_number": 3.06, "oxygen_bond_angstrom": 1.897, "share_of_its_oxygens_on_Si": 0.33, "share_of_its_oxygens_on_Hf": 0.33}}, "Si_O_Si_bridges": 40, "oxygens_on_one_Si": 16, "O_O_bonds": 0}, "structure_from_the_learned_potentials": {"cell_angstrom": [10.5, 10.5, 29.0], "elements": "Si Si Si O O Si O Si O O O O O Si O Si O Si O O O Si O O Si O O O O O Si Si Si O Si Si O Si O O O O Si O Si O O O O O Si Si O O O Si Si O O O Si O O Si O O O O O O O O Hf O O O Hf O O O O O O O O O O O Hf Hf O O O O Hf O Hf Hf Hf Hf Hf O O O O Hf O Hf O Hf Hf O O O O Hf O O Hf O Hf Hf Hf O O Hf Hf O Hf Hf O O O O Hf O O O O O O O O O Ga Ga Ga O O O O O Te O Te Ga O O Ga O Ga O O O O", "tags": "100000100111101010100010000011111100110000011010001111111110111101101000122212212212222111111221112121211212122211211122211221112212212111221221111111111111111111111", "positions_angstrom": [[4.606, 4.9, 11.516], [4.351, 6.326, 8.867], [2.448, 8.462, 8.018], [2.838, 4.144, 6.178], [7.627, 9.33, 5.32], [5.653, 1.527, 7.767], [5.269, 0.632, 9.027], [7.677, 0.293, 6.014], [6.146, 0.677, 6.448], [0.024, 6.369, 17.995], [6.915, 7.595, 12.134], [4.01, 6.051, 10.478], [4.299, 5.013, 13.122], [7.079, 5.138, 6.12], [8.218, 9.85, 11.821], [1.261, 4.443, 6.428], [1.795, 3.835, 10.356], [0.442, 7.311, 6.368], [4.128, 9.819, 10.976], [1.574, 8.473, 6.634], [0.241, 3.421, 5.626], [9.214, 2.897, 5.943], [0.415, 6.138, 10.124], [8.537, 1.519, 5.284], [8.112, 7.9, 5.95], [5.745, 7.101, 8.708], [7.882, 7.853, 7.571], [10.353, 6.924, 7.819], [2.076, 1.835, 12.1], [0.282, 0.039, 11.062], [0.099, 7.529, 9.329], [9.306, 10.078, 10.62], [7.382, 6.217, 11.477], [4.006, 1.387, 16.439], [7.291, 6.694, 8.56], [4.309, 4.074, 6.856], [6.044, 9.61, 13.566], [7.411, 8.95, 12.942], [3.362, 9.729, 8.366], [4.557, 2.524, 7.169], [8.149, 4.062, 5.559], [8.451, 0.153, 7.432], [8.473, 1.536, 8.301], [9.509, 8.617, 9.878], [3.869, 0.125, 9.614], [7.405, 5.312, 7.712], [1.467, 8.38, 9.296], [3.285, 7.091, 7.932], [7.002, 2.208, 8.37], [9.685, 7.836, 5.516], [5.181, 4.914, 14.515], [0.214, 10.21, 16.491], [7.968, 6.487, 9.985], [6.933, 1.482, 15.539], [0.192, 3.794, 12.779], [1.075, 0.538, 12.375], [2.728, 2.626, 10.847], [8.848, 0.9, 9.755], [2.022, 9.838, 12.823], [4.376, 4.826, 8.291], [7.47, 2.999, 15.292], [6.221, 5.089, 11.358], [4.144, 3.387, 11.144], [0.589, 4.589, 9.618], [0.984, 4.418, 8.047], [2.938, 1.454, 9.744], [5.901, 6.337, 14.666], [9.368, 2.627, 7.541], [3.995, 0.355, 14.287], [7.318, 6.586, 5.386], [1.026, 5.926, 5.79], [5.529, 4.662, 5.931], [1.723, 9.932, 19.669], [3.89, 6.5, 21.894], [6.378, 1.253, 23.653], [3.891, 9.999, 21.896], [4.225, 4.569, 17.83], [6.42, 6.5, 21.696], [1.173, 6.496, 21.717], [5.156, 4.816, 20.042], [6.377, 4.751, 23.65], [3.578, 1.246, 23.714], [2.75, 3.257, 18.34], [8.818, 8.248, 23.716], [1.132, 4.746, 23.673], [6.378, 8.256, 23.646], [9.147, 2.993, 21.902], [7.645, 1.595, 19.465], [4.038, 1.416, 18.458], [5.528, 0.138, 15.715], [5.509, 8.637, 16.474], [0.462, 4.758, 20.125], [7.678, 4.571, 19.408], [6.42, 10.007, 21.692], [2.429, 6.497, 23.297], [4.242, 4.673, 15.843], [1.307, 6.529, 19.539], [6.466, 6.352, 19.623], [10.265, 1.244, 22.196], [8.92, 4.999, 17.873], [7.67, 9.998, 23.281], [0.557, 10.399, 18.107], [1.174, 9.998, 21.716], [8.426, 9.761, 18.748], [2.735, 7.732, 16.452], [2.429, 2.995, 23.296], [8.174, 6.913, 18.834], [10.262, 4.744, 22.199], [5.417, 3.009, 18.249], [7.67, 6.497, 23.283], [2.429, 9.997, 23.297], [9.147, 9.996, 21.9], [0.098, 8.28, 19.935], [2.649, 8.122, 19.743], [6.422, 2.996, 21.694], [9.288, 1.222, 18.388], [2.491, 1.287, 19.857], [9.596, 0.878, 16.408], [7.67, 2.994, 23.282], [3.578, 8.247, 23.713], [5.009, 4.749, 22.177], [1.158, 2.922, 19.576], [3.941, 8.01, 18.04], [1.174, 2.991, 21.714], [3.893, 2.998, 21.898], [6.605, 10.228, 19.502], [3.914, 9.401, 12.908], [5.55, 8.275, 19.745], [5.008, 8.251, 22.175], [5.01, 1.249, 22.176], [9.978, 8.726, 16.632], [1.133, 8.248, 23.674], [8.816, 4.744, 23.714], [0.524, 7.21, 14.484], [10.263, 8.247, 22.199], [5.529, 6.343, 17.755], [10.444, 1.285, 20.085], [10.064, 3.168, 18.242], [1.134, 1.249, 23.674], [8.82, 1.244, 23.715], [1.607, 2.708, 15.225], [9.148, 6.496, 21.904], [3.576, 4.748, 23.712], [3.33, 7.662, 13.72], [9.437, 8.182, 18.413], [9.415, 7.594, 15.238], [6.55, 3.089, 19.733], [2.997, 6.047, 18.511], [5.776, 0.249, 17.824], [8.796, 3.088, 14.359], [8.284, 6.546, 16.286], [3.329, 9.934, 18.293], [2.279, 6.684, 14.929], [9.692, 3.876, 10.121], [9.048, 3.645, 11.957], [6.478, 7.087, 16.175], [1.521, 10.255, 15.626], [8.593, 5.496, 12.303], [0.09, 2.583, 14.292], [7.853, 3.808, 16.663], [2.592, 1.208, 15.244], [8.341, 8.555, 14.184], [6.274, 3.723, 14.432], [5.207, 1.165, 20.141], [10.48, 0.974, 13.452]]}, "structure_after_r2SCAN": {"cell_angstrom": [10.5, 10.5, 29.0], "elements": "Si Si Si O O Si O Si O O O O O Si O Si O Si O O O Si O O Si O O O O O Si Si Si O Si Si O Si O O O O Si O Si O O O O O Si Si O O O Si Si O O O Si O O Si O O O O O O O O Hf O O O Hf O O O O O O O O O O O Hf Hf O O O O Hf O Hf Hf Hf Hf Hf O O O O Hf O Hf O Hf Hf O O O O Hf O O Hf O Hf Hf Hf O O Hf Hf O Hf Hf O O O O Hf O O O O O O O O O Ga Ga Ga O O O O O Te O Te Ga O O Ga O Ga O O O O", "tags": "100000100111101010100010000011111100110000011010001111111110111101101000122212212212222111111221112121211212122211211122211221112212212111221221111111111111111111111", "positions_angstrom": [[4.674, 4.989, 11.508], [4.351, 6.326, 8.867], [2.448, 8.462, 8.018], [2.838, 4.144, 6.178], [7.627, 9.33, 5.32], [5.653, 1.527, 7.767], [5.3, 0.606, 9.015], [7.677, 0.293, 6.014], [6.146, 0.677, 6.448], [0.394, 6.908, 17.734], [7.036, 7.721, 12.065], [4.017, 6.094, 10.476], [4.443, 5.181, 13.112], [7.079, 5.138, 6.12], [8.412, 9.926, 11.898], [1.261, 4.443, 6.428], [1.837, 3.851, 10.326], [0.442, 7.311, 6.368], [4.14, 9.83, 10.95], [1.574, 8.473, 6.634], [0.241, 3.421, 5.626], [9.214, 2.897, 5.943], [0.45, 6.149, 10.128], [8.537, 1.519, 5.284], [8.112, 7.9, 5.95], [5.745, 7.101, 8.708], [7.882, 7.853, 7.571], [10.353, 6.924, 7.819], [2.194, 1.889, 12.116], [0.381, 0.135, 11.041], [0.113, 7.529, 9.33], [9.413, 10.131, 10.614], [7.464, 6.304, 11.45], [4.317, 1.934, 16.173], [7.291, 6.694, 8.56], [4.309, 4.074, 6.856], [6.119, 9.826, 13.424], [7.458, 9.068, 12.897], [3.362, 9.729, 8.366], [4.557, 2.524, 7.169], [8.149, 4.062, 5.559], [8.451, 0.153, 7.432], [8.473, 1.536, 8.301], [9.566, 8.656, 9.904], [3.886, 0.139, 9.59], [7.405, 5.312, 7.712], [1.48, 8.38, 9.296], [3.285, 7.091, 7.932], [7.002, 2.208, 8.37], [9.685, 7.836, 5.516], [5.38, 5.29, 14.453], [0.472, 10.738, 16.266], [8.037, 6.535, 9.952], [7.23, 1.787, 15.342], [0.277, 3.84, 12.571], [1.147, 0.627, 12.374], [2.801, 2.687, 10.84], [8.878, 0.916, 9.754], [2.071, 9.913, 12.845], [4.376, 4.826, 8.291], [7.728, 3.335, 15.263], [6.283, 5.196, 11.316], [4.198, 3.469, 11.184], [0.609, 4.6, 9.611], [0.984, 4.418, 8.047], [3.014, 1.503, 9.748], [6.136, 6.697, 14.46], [9.368, 2.627, 7.541], [4.166, 0.686, 14.091], [7.318, 6.586, 5.386], [1.026, 5.926, 5.79], [5.529, 4.662, 5.931], [2.034, 10.556, 19.415], [4.289, 7.134, 21.67], [6.776, 1.887, 23.429], [4.289, 10.633, 21.671], [4.583, 5.176, 17.732], [6.818, 7.134, 21.472], [1.571, 7.13, 21.493], [5.554, 5.407, 19.825], [6.775, 5.385, 23.426], [3.976, 1.88, 23.489], [3.118, 3.852, 18.154], [9.216, 8.882, 23.492], [1.53, 5.38, 23.449], [6.776, 8.89, 23.422], [9.545, 3.627, 21.677], [7.98, 2.228, 19.226], [4.372, 1.994, 18.195], [5.74, 0.556, 15.481], [5.76, 9.106, 16.252], [0.793, 5.378, 19.914], [8.043, 5.192, 19.186], [6.818, 10.641, 21.468], [2.827, 7.131, 23.072], [4.412, 5.236, 15.767], [1.626, 7.144, 19.31], [6.846, 6.992, 19.381], [10.663, 1.878, 21.972], [9.301, 5.527, 17.66], [8.068, 10.632, 23.057], [0.788, 10.951, 17.883], [1.572, 10.632, 21.491], [8.747, 10.43, 18.546], [2.945, 8.254, 16.357], [2.827, 3.629, 23.072], [8.552, 7.552, 18.64], [10.66, 5.378, 21.975], [5.772, 3.582, 18.002], [8.068, 7.131, 23.059], [2.827, 10.631, 23.073], [9.545, 10.63, 21.675], [0.419, 8.895, 19.717], [2.954, 8.754, 19.542], [6.82, 3.63, 21.469], [9.609, 1.922, 18.121], [2.841, 1.876, 19.617], [9.933, 1.478, 16.144], [8.068, 3.628, 23.058], [3.976, 8.881, 23.488], [5.407, 5.383, 21.953], [1.54, 3.535, 19.374], [4.26, 8.592, 17.852], [1.573, 3.625, 21.49], [4.291, 3.632, 21.673], [6.932, 10.859, 19.282], [3.98, 9.578, 12.887], [5.893, 8.892, 19.558], [5.406, 8.885, 21.951], [5.408, 1.883, 21.952], [10.148, 9.289, 16.414], [1.532, 8.882, 23.449], [9.214, 5.378, 23.49], [0.741, 7.67, 14.376], [10.661, 8.881, 21.974], [5.887, 6.92, 17.556], [10.791, 1.916, 19.841], [10.529, 3.778, 18.011], [1.532, 1.883, 23.449], [9.218, 1.878, 23.491], [1.793, 3.11, 15.008], [9.546, 7.13, 21.68], [3.974, 5.382, 23.487], [3.52, 7.797, 13.73], [9.735, 8.87, 18.244], [9.655, 7.982, 15.146], [6.892, 3.718, 19.493], [3.362, 6.646, 18.416], [6.045, 0.743, 17.604], [8.977, 3.456, 14.234], [8.564, 6.828, 16.133], [3.606, 10.522, 18.035], [2.409, 7.034, 15.005], [9.693, 3.909, 10.066], [9.072, 3.719, 11.909], [6.81, 7.614, 15.828], [1.823, 10.72, 15.48], [8.665, 5.579, 12.273], [0.23, 2.787, 14.19], [8.285, 3.988, 16.662], [2.865, 1.68, 15.027], [8.186, 8.666, 14.312], [6.47, 4.1, 14.557], [5.554, 1.799, 19.908], [10.555, 1.121, 13.438]]}, "run_times": ["melt and quench of 2 cells with the learned potential PET-MAD, 64 runs (165 atoms): 2,039 to 6,008 s each on 4 vCPUs (AMD EPYC, Intel Xeon).", "r²SCAN relaxation, 128 runs (165 atoms): 120 to 684 s each on 16 vCPUs (AMD EPYC, Intel Xeon).", "HSE06 single point, 4 runs (165 atoms): 611 to 783 s each on 16 vCPUs (AMD EPYC)."]}